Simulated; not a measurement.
{"layers_of": "CH2CHCH2", "formula": "C3H5", "series": "Only the coverage changes.", "face": "Ir(100)", "about": "Part of a network of reactions for the thermal atomic layer deposition of Ir on itself. The slab was cut from the crystal at rev-vdW-DF2's lattice (a = 3.859 Å), and is 7.7 Å thick, with its lowest 60% of atoms held. In rev-vdW-DF2 its surface energy is 22% above that of the lowest face that was tried, (111). In rev-vdW-DF2's tests of this slab with Cl, CO and an adatom, a finer k-mesh than the energies' moved an energy of adsorption by up to 0.009 eV (0.5%), a wider cell (where the site was the same) by 0.02 eV (0.9%), and more held layers by 0.06 eV (3.3%), where the percentages are of those energies' mean size. This face is as it was cut. A real clean Ir(100) takes on a denser, nearly hexagonal top layer, which many adsorbates undo, and which wasn't calculated.", "method": "Plane-wave PAW DFT in our DFT code. rev-vdW-DF2 made the structures and vibrations, from starts that learned potentials proposed, and r²SCAN+rVV10, optB88-vdW and RPBE are single points on those structures. optB88-vdW is close kin to rev-vdW-DF2, so their agreement shows little. RPBE has no dispersion, so it binds large fragments too weakly, to the slab and to each other. A star marks what is adsorbed. Energies are electronic, with no zero-point energy unless they say so. PET-MAD ran with D3 dispersion. The slab is Ir80, with its lowest 48 atoms held, in a cell of 1.19 nm² by 27.5 Å, with a dipole correction. Its k-mesh is 2×2 shifted for structures and 3×3 shifted for energies, which are extrapolated from a Gaussian smearing of 0.2 eV. Each energy had a search for lower electronic states. rev-vdW-DF2's also tested for a magnet, and the other methods have spin only where it found one. Each layer is the lowest that was found with every copy whole and touching the slab, and with no atom of the slab over about 1.8 Å from its site. It has to repeat with the cell, so an order that doesn't fit is missed. Copies may not come within bonding distance, of about 1.25 single bonds, except by metal, Si or B atoms, or as bare P. Nothing here tests a layer against breaking up, or against a compound of the film.", "known_errors": ["Against 9 binding energies of H, O and small molecules on Ru, Rh and Ir, derived from measurements, the mean absolute error was 0.33 eV (29% of the mean size) in rev-vdW-DF2, 0.49 (43%) in r²SCAN+rVV10, 0.33 (29%) in optB88-vdW and 0.29 (25%) in RPBE. In rev-vdW-DF2, all of them were too strong. RPBE's error is mostly that of NH₃ and two alkanes, which it binds too weakly or not at all. In rev-vdW-DF2, 7 differences between them of over 0.2 eV (0.61 on average) were 25% off, and 100% had the right sign. So rev-vdW-DF2 missed our pass mark (0.2 eV and 25%, with differences under 50% off and 85% right in sign). Trends between faces are barely tested. No measured case had a halogen, a precursor or a large ligand, or was on Mo or a compound.", "Against the 7 densest layers seen in vacuum on Ru and Rh, the mean absolute error was 0.10 of a layer (17% of the mean size) in rev-vdW-DF2, 0.14 (23%) in r²SCAN+rVV10, 0.10 (17%) in optB88-vdW and 0.08 (14%) in RPBE. Ours end where one more molecule binds by under 30 kT, partly at assumed temperatures, and Cl's and Br's were 56% and 31% too dense in rev-vdW-DF2, though slow sticking may limit the measured ones. Against 2 measured falls of binding with coverage on Ru, the mean absolute error was 0.18 eV (41% of the mean size) in rev-vdW-DF2, 0.15 (34%) in r²SCAN+rVV10, 0.18 (40%) in optB88-vdW and 0.07 (16%) in RPBE. So rev-vdW-DF2 met our pass mark (20% in the layers, and 0.2 eV and 50% in the falls). No measured case was of a large ligand, or on Mo or a compound.", "For 42 random fragments and faces, a search twice as long from another seed differed by 0.010 eV a copy on average over 216 counts (4% of their mean change with coverage), and 0.24 at worst, where no atom of the slab had moved by over 0.8 Å. Where one had, it was 0.037 eV a copy on average over 69 counts (11% of their mean change with coverage), and 0.23 at worst.", "In 54 random cases with no spin in the narrower cells, VASP's r²SCAN+rVV10 gave the changes in a copy's mean energy with coverage within 0.011 eV of this program's on average (2.4% of their mean size), and 0.05 eV at worst."], "search": "At each count the learned potential PET-MAD began 64 to 96 relaxations, of ordered and random arrangements and of changes to the lowest. Another learned potential also ranked the lowest, with short anneals. DFT relaxed up to 5 of each count, and a lower one may exist.", "reaction": "3 CH4(g) → CH2CHCH2* + 3.5 H2(g)", "how_to_read": "A further copy's energy is the mean for those added since the row before. Structures have z from the clean slab's highest atom, and leave out H. Distances between copies leave out H.", "clean_face_in_rev-vdW-DF2": {"sides_Å": [[10.91, 0.0], [0.0, 10.91]], "repeats_of_its_smallest_cell": 16, "work_function_eV": 5.81, "highest_atoms_Å": "Ir 1.36 1.36 -1.82; Ir 1.36 4.09 -1.82; Ir 1.36 6.82 -1.82; Ir 1.36 9.55 -1.82; Ir 4.09 1.36 -1.82; Ir 4.09 4.09 -1.82; Ir 4.09 6.82 -1.82; Ir 4.09 9.55 -1.82; Ir 6.82 1.36 -1.82; Ir 6.82 4.09 -1.82; Ir 6.82 6.82 -1.82; Ir 6.82 9.55 -1.82; Ir 9.55 1.36 -1.82; Ir 9.55 4.09 -1.82; Ir 9.55 6.82 -1.82; Ir 9.55 9.55 -1.82; Ir 0.00 0.00 0.00; Ir 0.00 2.73 0.00; Ir 0.00 5.46 0.00; Ir 0.00 8.19 0.00; Ir 2.73 0.00 0.00; Ir 2.73 2.73 0.00; Ir 2.73 5.46 0.00; Ir 2.73 8.19 0.00; Ir 5.46 0.00 0.00; Ir 5.46 2.73 0.00; Ir 5.46 5.46 0.00; Ir 5.46 8.19 0.00; Ir 8.19 0.00 0.00; Ir 8.19 2.73 0.00; Ir 8.18 5.46 0.00; Ir 8.19 8.19 0.00"}, "layers": [{"copies": 1, "per_nm²": 0.8, "each_further_copy_eV": {"rev-vdW-DF2": 1.23, "r²SCAN+rVV10": 1.33, "optB88-vdW": 1.27, "RPBE": 2.48, "range": "1.25 eV, 79% of their mean size (0.10 eV without RPBE)", "signs": "agree"}, "in_rev-vdW-DF2": {"copies_by_their_bonds": {"C to 1 Ir (×3)": 1}, "bonds_to_the_slab_Å": {"C–Ir": "2.15 to 2.18"}, "mean_bader_charge_e": -0.13, "work_function_eV": 5.26, "largest_move_of_a_slab_atom_Å": 0.06, "structure_Å": "C 2.04 2.96 2.09; C 0.60 3.33 2.05; C 0.23 4.77 2.09"}}, {"copies": 2, "per_nm²": 1.7, "each_further_copy_eV": {"rev-vdW-DF2": 1.25, "r²SCAN+rVV10": 1.35, "optB88-vdW": 1.28, "RPBE": 2.53, "range": "1.28 eV, 80% of their mean size (0.10 eV without RPBE)", "signs": "agree"}, "mean_of_all_copies_eV": {"rev-vdW-DF2": 1.24, "r²SCAN+rVV10": 1.34, "optB88-vdW": 1.28, "RPBE": 2.51}, "in_rev-vdW-DF2": {"copies_by_their_bonds": {"C to 1 Ir (×3)": 2}, "bonds_to_the_slab_Å": {"C–Ir": "2.15 to 2.18"}, "to_the_nearest_other_copy_Å": "4.10", "mean_bader_charge_e": -0.18, "work_function_eV": 4.87, "largest_move_of_a_slab_atom_Å": 0.07, "structure_Å": "C 10.23 7.95 2.09; C 8.78 7.59 2.05; C 8.42 6.14 2.09; C 6.14 2.50 2.09; C 7.59 2.13 2.05; C 7.95 0.69 2.09"}}, {"copies": 3, "per_nm²": 2.5, "each_further_copy_eV": {"rev-vdW-DF2": 1.27, "r²SCAN+rVV10": 1.38, "optB88-vdW": 1.3, "RPBE": 2.59, "range": "1.32 eV, 81% of their mean size (0.11 eV without RPBE)", "signs": "agree"}, "mean_of_all_copies_eV": {"rev-vdW-DF2": 1.25, "r²SCAN+rVV10": 1.35, "optB88-vdW": 1.28, "RPBE": 2.53}, "in_rev-vdW-DF2": {"copies_by_their_bonds": {"C to 1 Ir (×3)": 3}, "bonds_to_the_slab_Å": {"C–Ir": "2.15 to 2.17"}, "to_the_nearest_other_copy_Å": "4.09", "mean_bader_charge_e": -0.21, "work_function_eV": 4.58, "largest_move_of_a_slab_atom_Å": 0.07, "structure_Å": "C 7.50 7.96 2.09; C 6.05 7.60 2.05; C 5.68 6.15 2.09; C 2.04 8.41 2.09; C 0.59 8.77 2.05; C 0.22 10.22 2.09; C 5.23 0.69 2.09; C 4.87 2.14 2.05; C 3.43 2.51 2.09"}}, {"copies": 4, "per_nm²": 3.4, "each_further_copy_eV": {"rev-vdW-DF2": 1.26, "r²SCAN+rVV10": 1.37, "optB88-vdW": 1.3, "RPBE": 2.67, "range": "1.41 eV, 85% of their mean size (0.11 eV without RPBE)", "signs": "agree"}, "mean_of_all_copies_eV": {"rev-vdW-DF2": 1.25, "r²SCAN+rVV10": 1.36, "optB88-vdW": 1.29, "RPBE": 2.57}, "in_rev-vdW-DF2": {"copies_by_their_bonds": {"C to 1 Ir (×3)": 4}, "bonds_to_the_slab_Å": {"C–Ir": "2.15 to 2.18"}, "to_the_nearest_other_copy_Å": "4.02", "mean_bader_charge_e": -0.24, "work_function_eV": 4.36, "largest_move_of_a_slab_atom_Å": 0.07, "structure_Å": "C 5.69 0.69 2.09; C 6.05 2.13 2.05; C 7.50 2.50 2.09; C 0.24 6.14 2.09; C 0.59 7.59 2.05; C 2.04 7.96 2.09; C 2.04 2.49 2.09; C 0.59 2.14 2.05; C 0.23 0.69 2.09; C 7.50 7.95 2.09; C 6.05 7.59 2.05; C 5.68 6.15 2.09"}}, {"copies": 5, "per_nm²": 4.2, "each_further_copy_eV": {"rev-vdW-DF2": 2.47, "r²SCAN+rVV10": 2.47, "optB88-vdW": 2.51, "RPBE": 4.35, "range": "1.88 eV, 64% of their mean size (0.04 eV without RPBE)", "signs": "agree"}, "mean_of_all_copies_eV": {"rev-vdW-DF2": 1.49, "r²SCAN+rVV10": 1.58, "optB88-vdW": 1.53, "RPBE": 2.93}, "in_rev-vdW-DF2": {"copies_by_their_bonds": {"C to 1 Ir (×3)": 3, "C to 1 Ir (×2)": 2}, "bonds_to_the_slab_Å": {"C–Ir": "2.13 to 2.18"}, "to_the_nearest_other_copy_Å": "3.22 to 3.47", "mean_bader_charge_e": -0.23, "work_function_eV": 4.17, "largest_move_of_a_slab_atom_Å": 0.1, "structure_Å": "C 0.10 7.93 2.21; C 1.36 8.60 2.17; C 2.66 7.98 2.21; C 8.45 5.36 2.21; C 7.77 4.10 2.17; C 8.39 2.80 2.21; C 8.03 10.18 2.08; C 7.64 8.74 2.03; C 6.19 8.35 2.08; C 2.48 4.77 2.04; C 2.12 3.33 1.98; C 0.68 2.98 2.04; C 3.36 0.28 2.06; C 4.79 0.67 2.01; C 5.18 2.10 2.06"}}, {"copies": 6, "per_nm²": 5.0, "each_further_copy_eV": {"rev-vdW-DF2": 3.56, "r²SCAN+rVV10": 3.76, "optB88-vdW": 3.55, "RPBE": 5.04, "range": "1.49 eV, 37% of their mean size (0.21 eV without RPBE)", "signs": "agree"}, "mean_of_all_copies_eV": {"rev-vdW-DF2": 1.84, "r²SCAN+rVV10": 1.94, "optB88-vdW": 1.87, "RPBE": 3.28}, "in_rev-vdW-DF2": {"copies_by_their_bonds": {"C to 1 Ir (×3)": 4, "C to 1 Ir": 1, "C to 1 Ir (×2); C to 2 Ir": 1}, "bonds_to_the_slab_Å": {"C–Ir": "2.12 to 2.47"}, "to_the_nearest_other_copy_Å": "3.09 to 3.29", "mean_bader_charge_e": -0.24, "work_function_eV": 4.22, "largest_move_of_a_slab_atom_Å": 0.11, "structure_Å": "C 3.61 8.21 2.06; C 4.98 8.79 2.01; C 5.07 10.26 2.05; C 8.42 10.26 2.07; C 8.80 8.82 2.02; C 10.24 8.45 2.07; C 0.13 5.27 2.18; C 1.47 5.81 2.17; C 2.64 5.00 2.20; C 6.24 2.85 4.37; C 6.11 2.23 3.18; C 5.02 2.48 2.21; C 6.04 5.56 2.10; C 7.52 5.45 2.11; C 8.17 4.18 1.89; C 2.00 0.34 2.02; C 0.55 0.63 1.97; C 0.16 2.06 2.03"}}, {"copies": 7, "per_nm²": 5.9, "each_further_copy_eV": {"rev-vdW-DF2": 4.89, "r²SCAN+rVV10": 5.11, "optB88-vdW": 4.83, "RPBE": 6.55, "range": "1.72 eV, 32% of their mean size (0.28 eV without RPBE)", "signs": "agree"}, "mean_of_all_copies_eV": {"rev-vdW-DF2": 2.27, "r²SCAN+rVV10": 2.4, "optB88-vdW": 2.29, "RPBE": 3.75}, "in_rev-vdW-DF2": {"copies_by_their_bonds": {"C to 1 Ir (×3)": 5, "C to 1 Ir": 2}, "bonds_to_the_slab_Å": {"C–Ir": "2.12 to 2.48"}, "to_the_nearest_other_copy_Å": "2.86 to 3.08", "mean_bader_charge_e": -0.21, "work_function_eV": 4.24, "largest_move_of_a_slab_atom_Å": 0.15, "structure_Å": "C 3.14 4.78 4.45; C 3.25 5.57 3.37; C 2.34 5.55 2.21; C 0.39 0.63 2.09; C -0.40 1.84 2.14; C 0.22 3.11 2.26; C 8.44 10.68 2.24; C 7.57 9.57 2.09; C 7.88 8.17 2.17; C 4.73 8.37 2.02; C 3.28 8.60 1.96; C 2.78 9.98 1.99; C 6.12 5.28 2.04; C 7.55 4.91 2.01; C 7.91 3.47 2.07; C 10.87 6.55 4.22; C 10.56 6.83 2.95; C 10.96 8.08 2.22; C 5.42 0.87 2.01; C 4.87 2.23 1.97; C 3.41 2.45 2.02"}}, {"copies": 8, "per_nm²": 6.7, "each_further_copy_eV": {"rev-vdW-DF2": 5.25, "r²SCAN+rVV10": 5.78, "optB88-vdW": 4.95, "RPBE": 5.88, "range": "0.93 eV, 17% of their mean size (0.83 eV without RPBE)", "signs": "agree"}, "mean_of_all_copies_eV": {"rev-vdW-DF2": 2.65, "r²SCAN+rVV10": 2.82, "optB88-vdW": 2.62, "RPBE": 4.01}, "in_rev-vdW-DF2": {"copies_by_their_bonds": {"C to 1 Ir": 5, "C to 1 Ir (×3)": 2, "C to 1 Ir (×2); C to 2 Ir; H to 1 Ir": 1}, "bonds_to_the_slab_Å": {"C–Ir": "2.10 to 2.36", "H–Ir": "1.88"}, "to_the_nearest_other_copy_Å": "3.03 to 3.17", "mean_bader_charge_e": -0.19, "work_function_eV": 4.38, "largest_move_of_a_slab_atom_Å": 0.14, "structure_Å": "C 8.37 5.51 4.59; C 8.12 4.87 3.43; C 8.87 5.10 2.18; C 8.45 9.12 4.47; C 7.67 9.00 3.38; C 7.86 8.02 2.29; C 4.88 9.75 1.66; C 3.41 9.78 1.79; C 2.71 10.97 2.17; C 0.72 2.93 2.02; C 2.12 3.38 1.98; C 2.32 4.84 2.04; C 4.99 7.36 4.10; C 4.65 6.81 2.92; C 5.40 5.75 2.21; C 8.57 2.01 2.03; C 8.74 0.55 1.96; C 10.11 -0.01 2.03; C 4.93 1.36 4.33; C 5.62 1.55 3.19; C 5.39 2.66 2.24; C 1.19 8.95 4.23; C 1.25 8.04 3.24; C 0.21 7.76 2.24"}}], "denser_layers": "The search stopped once further copies bound over 3.5 eV more weakly than a lone one on PET-MAD. Beyond 6 in the cell further copies bind over 3.5 eV more weakly than a lone one in rev-vdW-DF2, so those rows are forced packings. A real layer may saturate well before that.", "lower_structures": ["In rev-vdW-DF2, with 7 in the cell, a start in which a copy broke up ended 0.18 eV a cell lower, so that layer is at best metastable."], "whether_the_methods_agree_on_further_copies": {"margin_eV": 0.05, "on_each_member's_sign": {"agree": 8, "disagree": 0}, "on_each_pair's_order": {"agree": 21, "disagree": 1, "too_close_to_tell": 6}}, "run_times": ["a search for a fragment's layers with the learned potential PET-MAD (144 atoms): 3,110 s on 16 vCPUs (AMD EPYC).", "anneals by molecular dynamics, and relaxations with a learned potential, and not DFT, 8 runs (88 to 144 atoms): 99 to 165 s each on one shared H100.", "relaxations with a learned potential, and not DFT, 8 runs (88 to 144 atoms): 1 to 2 s each on one shared H100.", "rev-vdW-DF2 relaxation of a slab in our DFT code, 35 runs (80 to 144 atoms): 51 to 690 s each on 16 vCPUs (AMD EPYC, Intel Xeon).", "rev-vdW-DF2 single point on a slab in our DFT code, with a search for lower electronic states, 10 runs (80 to 144 atoms): 70 to 1,930 s each on 16 vCPUs (AMD EPYC, Intel Xeon).", "r²SCAN+rVV10 single point on a slab in our DFT code, with a search for lower electronic states, 9 runs (80 to 144 atoms): 210 to 931 s each on 16 vCPUs (AMD EPYC, Intel Xeon).", "optB88-vdW single point on a slab in our DFT code, with a search for lower electronic states, 9 runs (80 to 144 atoms): 65 to 295 s each on 16 vCPUs (AMD EPYC, Intel Xeon).", "RPBE single point on a slab in our DFT code, with a search for lower electronic states, 9 runs (80 to 144 atoms): 49 to 315 s each on 16 vCPUs (AMD EPYC, Intel Xeon)."]}